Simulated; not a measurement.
{"formula": "Bi14O20(SO4)", "space_group": "Cm", "property": "spin–orbit splittings at the band edges", "method": {"name": "r²SCAN with spin–orbit coupling", "program": "dft", "known_error": "In our tests on 11 semiconductors with no atom heavier than tellurium, r²SCAN's split-off energies were typically 5% under the measured ones (in Carrier and Wei, arXiv:cond-mat/0403409), while its gaps are usually too narrow, and its spin splittings have had only one test against measurement (Sakano et al., arXiv:1205.3005)."}, "notes": ["The bands, and so the gap, were made self-consistent with spin–orbit coupling, with no atom moved.", "Coordinates of k are in the reciprocal axes of the conventional cell.", "The remaining notes are on the crystal's structure and ground state.", "With spin–orbit coupling a gap in r²SCAN is usually too narrow, so it needn't be nearer the real one than the gap without."], "caution": "The crystal's structure or ground state is in some doubt; see the notes after the results.", "structure": {"cell": {"a": 12.327, "b": 17.25, "c": 8.71, "beta": 134.94}, "sites": [["Bi", "2a", 0, 0, 0], ["Bi", "2a", 0.1094, 0, 0.682], ["Bi", "2a", 0.3404, 0, 0.5667], ["Bi", "2a", 0.7677, 0, 0.106], ["Bi", "4b", 0.0534, 0.1566, 0.3427], ["Bi", "4b", 0.1584, 0.3317, 0.7384], ["Bi", "4b", 0.2538, 0.169, 0.14], ["Bi", "4b", 0.3504, 0.3288, 0.5257], ["Bi", "4b", 0.4469, 0.1702, 0.9328], ["S", "2a", 0.5144, 0, 0.3302], ["O", "2a", 0.3479, 0, 0.1238], ["O", "2a", 0.5294, 0, 0.5165], ["O", "4b", 0.0499, 0.3778, 0.8315], ["O", "4b", 0.0508, 0.1225, 0.8353], ["O", "4b", 0.088, 0.4295, 0.3417], ["O", "4b", 0.1309, 0.2449, 0.1596], ["O", "4b", 0.176, 0.0773, 0.2791], ["O", "4b", 0.2311, 0.0787, 0.6422], ["O", "4b", 0.304, 0.2434, 0.6623], ["O", "4b", 0.2991, 0.2556, 0.0043], ["O", "4b", 0.3718, 0.423, 0.0338], ["O", "4b", 0.427, 0.4219, 0.3909], ["O", "4b", 0.4803, 0.256, 0.5119]], "relaxed_in": "r²SCAN", "starting_structure": "a calculated one from the Materials Project"}, "values": {"r²SCAN_gap_without_the_coupling_eV": 3.26, "r²SCAN_gap_with_the_coupling_eV": 2.89, "valence_top_at": "near k = (0, 0.75, 0)", "conduction_bottom_at": "zone-boundary point k = (0, 0, 0.5)", "valence_spin_splitting_meV": 22, "valence_spin_splitting_coefficient_α_eV_Å": 0.13, "conduction_spin_splitting_meV": 0, "conduction_spin_splitting_coefficient_α_eV_Å": 0.12}, "ground_state": {"method": "r²SCAN", "program": "dft", "energy_above_hull_meV_per_atom": 0, "magnetic_order": "none"}, "notes_on_the_results": {"notes": ["Without the coupling, neither edge is a threefold level that lies clear of the other bands, so no split-off energy is given.", "Spins at the valence edge: the band's two branches lie 22 meV apart. The edge lies 0.091 Å⁻¹ from the zone-boundary point k = (0, 1, 0), where time reversal makes them meet, and 5.3 meV higher than the band there. Near that point they part by 2αk, with a linear coefficient α of 0.13 eV Å along [0 1 0], 0.07 roughly along [1 0 3], and next to nothing at right angles to both. The spins circle round the point at right angles to k, in Rashba's pattern. Their component along any one axis makes up at most 73% of their squared length, with each direction of k weighted by its splitting squared. Rashba's pattern makes up 89% of the spins' squared length, with the same weights.", "Spins at the conduction edge: the band's two branches lie within 1 meV of each other. Near the zone-boundary point k = (0, 0, 0.5) they part by 2αk, with a linear coefficient α of 0.12 eV Å roughly along [1 0 1], under 0.05 along [0 1 0], and next to nothing at right angles to both. The spins mix Rashba's pattern with Dresselhaus's. Their component along any one axis makes up at most 87% of their squared length, with each direction of k weighted by its splitting squared. Rashba's pattern makes up 61% of the spins' squared length, with the same weights.", "The remaining notes are on the crystal's structure and ground state.", "The ground state's band edges weren't searched for again with spin–orbit coupling, so its gap with that may be too wide.", "Without spin–orbit coupling, a wide gap in r²SCAN of an oxide of Bi is typically within about 10% of the measured edge of absorption."]}, "run_times": {"this_property": ["r²SCAN+SOC single point with band energies (39 atoms, 16 k-points, with a search for the band edges over many further k-points): 5.5 min on 16 vCPUs (AMD EPYC)."]}}